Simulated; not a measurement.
{"formula": "RhPd4Pt5", "space_group": "P4/mmm", "property": "orbital make-up of the electronic states", "method": {"name": "r²SCAN, with Löwdin's projections of the states", "program": "our DFT code", "known_error": "In our tests on 61 crystals, our DFT code and VASP agreed within 0.05 eV on a centre and 1 point on a share nine times in ten, but another choice of orbitals often changes a share by 10 to 60% of itself, and typically moves a centre by 0.1 eV, or by 0.3 for an early metal's d and 0.7 for a metal's p."}, "notes": ["Our DFT code projects the states on free atoms' orbitals, made orthogonal by Löwdin's method, and our own script averages over energy, so counts and shares are approximate.", "A shell's centre is the mean energy of the middle 80% of its filled states, over all its element's atoms, and its marks are the means around their 10% and 90% points. Its count includes its share of the bonds, so a formally empty shell has one too.", "Energies are from the Fermi level, and states are counted down to −12 eV. A shell may have gaps between its marks, so its centre is a mean and needn't be a level. Weight in a distant band can pull a mark far out, and the centre too.", "Densities of states are of both spins, and are converged to about 5%, except beside narrow peaks and in dips. Those at the Fermi level are averaged over about 0.1 eV, so beside a steep edge they take in its tail.", "The rest of the states lies in shells that aren't named, such as most elements' outer s, or in no orbital, as between the atoms. Most metals' empty p shells aren't projected on, so their neighbours' counts and shares take in part of that weight.", "These states are calculated without spin–orbit coupling, which would split Pt 5d.", "The remaining notes are on the crystal's structure and ground state.", "The magnetic orders were compared without spin–orbit coupling, which is strong on Rh, and can change which is lowest.", "r²SCAN can give a metal moments that are too large, or that the real one lacks, and can choose the wrong order."], "structure": {"cell": {"a": 2.759, "c": 19.704}, "sites": [["Rh", "1a", 0, 0, 0], ["Pd", "2g", 0, 0, 0.1986], ["Pd", "2g", 0, 0, 0.3998], ["Pt", "1d", 0.5, 0.5, 0.5], ["Pt", "2h", 0.5, 0.5, 0.097], ["Pt", "2h", 0.5, 0.5, 0.2996]], "relaxed_in": "r²SCAN", "starting_structure": "a calculated one from the Alexandria database"}, "values": {"filled_shells": {"Rh 4d": {"electrons_per_atom": 8.1, "centre_eV": -2.9, "lower_mark_eV": -5.8, "upper_mark_eV": -0.5}, "Pd 4d": {"electrons_per_atom": 9.2, "centre_eV": -2.8, "lower_mark_eV": -5.3, "upper_mark_eV": -0.6}, "Pt 5d": {"electrons_per_atom": 8.9, "centre_eV": -3.25, "lower_mark_eV": -5.6, "upper_mark_eV": -0.6}}, "states_at_the_fermi_level_per_eV_per_atom": 1.46, "mean_states_per_eV_per_atom_in_ranges_from_the_fermi_level": {"−1.5 to 0 eV": 1.47, "−0.3 to 0 eV": 1.66, "0 to 0.3 eV": 1.14, "0 to 1.5 eV": 0.59}, "shares_at_the_fermi_level_percent": {"Pt 5d": 48, "Pd 4d": 36, "Rh 4d": 11, "the rest": 5}, "states_at_the_fermi_level_per_eV_per_atom_of_its_element": {"Rh 4d": 1.55, "Pd 4d": 1.32, "Pt 5d": 1.4}}, "ground_state": {"method": "r²SCAN", "program": "our DFT code", "energy_above_hull_meV_per_atom": 2, "magnetic_order": "ferromagnetic"}, "notes_on_the_results": {"notes": ["Within 1.5 eV of the Fermi level the density of states, per eV and atom and averaged over about 0.1 eV, is highest (1.74) at −0.25 eV. Within 1.5 eV of the Fermi level it is lowest (0.25) at the upper end of that range."]}, "run_times": {"this_property": ["Our DFT code, r²SCAN single point with density of states, 2 runs (10 atoms, 2,304-point k-mesh for the density of states, spin-polarised): 58 s (507 k-points) and 85 s (1,083 k-points) on 16 vCPUs (AMD EPYC)."]}}